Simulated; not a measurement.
{"formula": "Be(NH3)2Cl2", "space_group": "P2_1/c", "property": "Bader charges", "method": {"name": "r²SCAN+rVV10, with Bader's analysis of the density", "program": "our DFT code", "known_error": "In our tests on over 100 crystals, our DFT code's and VASP's mean charges of an element differed by 0.01 e in the median, and by about 0.3 e at most, in perchlorates, where our DFT code's match a calculation with all the electrons."}, "notes": ["A Bader charge is not an oxidation state: in a salt it's usually smaller, and in an alloy it also counts how the atoms share the space.", "Our own script averages the atoms' charges, and gives any maximum of the density on a bond between two like atoms of a non-metal or metalloid to those atoms.", "The remaining notes are on the crystal's structure and ground state.", "In a crystal of molecules, the gap in r²SCAN+rVV10 was typically 35 to 45% narrower than by G₀W₀ in our tests."], "structure": {"cell": {"a": 6.541, "b": 11.492, "c": 8.365, "beta": 129.09}, "sites": [["Be", "4e", 0.2335, 0.1326, 0.4575], ["N", "4e", 0.0408, 0.0404, 0.2514], ["N", "4e", 0.4606, 0.2032, 0.453], ["H", "4e", 0.06, 0.5851, 0.3842], ["H", "4e", 0.0976, 0.5001, 0.2474], ["H", "4e", 0.1427, 0.5228, 0.7426], ["H", "4e", 0.3829, 0.7326, 0.9041], ["H", "4e", 0.3844, 0.2266, 0.8571], ["H", "4e", 0.4619, 0.651, 0.0959], ["Cl", "4e", 0.0071, 0.7494, 0.5555], ["Cl", "4e", 0.4347, 0.0379, 0.7249]], "relaxed_in": "r²SCAN+rVV10", "starting_structure": "a calculated one from the Open Quantum Materials Database"}, "values": {"mean_charges_e": {"Be": 1.73, "N": -1.34, "H": 0.44, "Cl": -0.83}, "mean_basin_volumes_Å3": {"Be": 1.6, "N": 16.1, "H": 3.5, "Cl": 33.2}}, "ground_state": {"method": "r²SCAN+rVV10", "program": "our DFT code", "energy_above_hull_meV_per_atom": 0, "magnetic_order": "none"}, "run_times": {"this_property": ["Our DFT code, r²SCAN+rVV10 single point with Bader charges (44 atoms, 84 k-points): 22 s on 16 vCPUs (Intel Xeon)."]}}